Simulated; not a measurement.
{"formula": "NH6PO4", "space_group": "I-42d", "property": "infrared spectrum", "method": {"name": "r²SCAN, from the harmonic vibrations at Γ and the Born charges", "program": "dft", "known_error": "In our tests of r²SCAN on 200 measured infrared and Raman lines of 41 crystals, half of the frequencies were within 1.6% and nine in ten within 7%, soft ones worst, but no intensity was compared with a measurement."}, "notes": ["By symmetry, the optical modes are 7A1 + 9B1, seen in Raman spectra alone; 9B2 + 18E, seen in both Raman and infrared spectra; and 8A2, seen in neither.", "Only a few kinds of bond are examined in naming a mode's motion, so it may also stretch others.", "The lines are at their harmonic, transverse frequencies, and a negative one is imaginary. Stability away from Γ wasn't calculated. Intensities are areas, averaged over directions and for a mole of the formula as it's written. A relative one has the largest as 100, and is null where symmetry forbids the line. Brackets give the direction of the field that is absorbed. Only the main shares of the kinetic energy are given.", "The remaining notes are on the crystal's structure and ground state.", "The gap in r²SCAN is typically 20 to 30% too narrow, by our tests."], "caution": "Some of these results are doubtful; see the notes after them.", "structure": {"cell": {"a": 7.371, "c": 7.633}, "sites": [["N", "4a", 0, 0, 0], ["H", "8d", 0.3551, 0.25, 0.125], ["H", "16e", 0.0185, 0.6136, 0.3264], ["P", "4b", 0, 0, 0.5], ["O", "16e", 0.0881, 0.6493, 0.8632]], "relaxed_in": "r²SCAN", "starting_structure": "a calculated one from the Materials Project"}, "values": {"infrared_active_lines": 27, "strongest_line_cm-1": null, "as_calculated_for_the_unstable_structure": {"strongest_line_cm-1": null, "its_intensity_km_per_mol": null, "total_intensity_km_per_mol": 22669, "highest_polar_longitudinal_frequency_cm-1": 3343, "lines": [{"frequency_cm-1": -744, "symmetry": "B2 (∥ c)", "relative_intensity": 13, "raman_active": true, "kinetic_energy": "H 71%, P 20%", "motion": "stretches O–H antisymmetrically"}, {"frequency_cm-1": -711, "symmetry": "E (⊥ c)", "relative_intensity": 100, "raman_active": true, "kinetic_energy": "H 70%, P 19%", "motion": "stretches O–H antisymmetrically"}, {"frequency_cm-1": 68, "symmetry": "E (⊥ c)", "relative_intensity": 0, "raman_active": true, "kinetic_energy": "O 89%", "motion": "shifts HO₂ groups"}, {"frequency_cm-1": 114, "symmetry": "B1", "relative_intensity": null, "raman_active": true, "kinetic_energy": "O 65%, P 29%", "motion": "turns HO₂ groups"}, {"frequency_cm-1": 147, "symmetry": "E (⊥ c)", "relative_intensity": 0, "raman_active": true, "kinetic_energy": "O 57%, N 26%"}, {"frequency_cm-1": 179, "symmetry": "B1", "relative_intensity": null, "raman_active": true, "kinetic_energy": "N 74%, H 19%", "motion": "shifts NH₄ groups"}, {"frequency_cm-1": 184, "symmetry": "E (⊥ c)", "relative_intensity": 4, "raman_active": true, "kinetic_energy": "N 57%, H 24%, O 15%", "motion": "shifts NH₄ groups"}, {"frequency_cm-1": 188, "symmetry": "B2 (∥ c)", "relative_intensity": 1, "raman_active": true, "kinetic_energy": "N 65%, H 17%, O 16%", "motion": "shifts NH₄ groups"}, {"frequency_cm-1": 206, "symmetry": "E (⊥ c)", "relative_intensity": 0, "raman_active": true, "kinetic_energy": "N 44%, O 40%", "motion": "shifts NH₄ groups"}, {"frequency_cm-1": 214, "symmetry": "A2", "relative_intensity": null, "raman_active": false, "kinetic_energy": "O 96%", "motion": "shifts HO₂ groups"}, {"frequency_cm-1": 314, "symmetry": "A1", "relative_intensity": null, "raman_active": true, "kinetic_energy": "O 99%", "motion": "turns HO₂ groups"}, {"frequency_cm-1": 343, "symmetry": "A2", "relative_intensity": null, "raman_active": false, "kinetic_energy": "O 99%", "motion": "shifts HO₂ groups"}, {"frequency_cm-1": 348, "symmetry": "E (⊥ c)", "relative_intensity": 0, "raman_active": true, "kinetic_energy": "H 93%", "motion": "turns NH₄ groups"}, {"frequency_cm-1": 363, "symmetry": "E (⊥ c)", "relative_intensity": 0, "raman_active": true, "kinetic_energy": "H 89%", "motion": "turns NH₄ groups"}, {"frequency_cm-1": 398, "symmetry": "E (⊥ c)", "relative_intensity": 2, "raman_active": true, "kinetic_energy": "O 67%, P 21%"}, {"frequency_cm-1": 415, "symmetry": "B2 (∥ c)", "relative_intensity": 0, "raman_active": true, "kinetic_energy": "O 97%", "motion": "shifts HO₂ groups"}, {"frequency_cm-1": 478, "symmetry": "A1", "relative_intensity": null, "raman_active": true, "kinetic_energy": "H 91%", "motion": "turns NH₄ groups"}, {"frequency_cm-1": 488, "symmetry": "B1", "relative_intensity": null, "raman_active": true, "kinetic_energy": "O 82%, P 16%", "motion": "shifts HO₂ groups"}, {"frequency_cm-1": 488, "symmetry": "A2", "relative_intensity": null, "raman_active": false, "kinetic_energy": "H 98%", "motion": "turns NH₄ groups"}, {"frequency_cm-1": 548, "symmetry": "A1", "relative_intensity": null, "raman_active": true, "kinetic_energy": "O 90%"}, {"frequency_cm-1": 551, "symmetry": "B2 (∥ c)", "relative_intensity": 0, "raman_active": true, "kinetic_energy": "O 86%"}, {"frequency_cm-1": 564, "symmetry": "E (⊥ c)", "relative_intensity": 5, "raman_active": true, "kinetic_energy": "O 73%, P 23%"}, {"frequency_cm-1": 688, "symmetry": "B1", "relative_intensity": null, "raman_active": true, "kinetic_energy": "O 79%, P 20%", "motion": "stretches O–H symmetrically"}, {"frequency_cm-1": 696, "symmetry": "E (⊥ c)", "relative_intensity": 0, "raman_active": true, "kinetic_energy": "O 85%"}, {"frequency_cm-1": 883, "symmetry": "A2", "relative_intensity": null, "raman_active": false, "kinetic_energy": "O 89%", "motion": "stretches P–O"}, {"frequency_cm-1": 985, "symmetry": "A1", "relative_intensity": null, "raman_active": true, "kinetic_energy": "O 99%", "motion": "stretches P–O"}, {"frequency_cm-1": 1070, "symmetry": "B1", "relative_intensity": null, "raman_active": true, "kinetic_energy": "O 65%, P 32%", "motion": "stretches P–O"}, {"frequency_cm-1": 1101, "symmetry": "E (⊥ c)", "relative_intensity": 4, "raman_active": true, "kinetic_energy": "O 60%, P 36%", "motion": "stretches P–O"}, {"frequency_cm-1": 1178, "symmetry": "A2", "relative_intensity": null, "raman_active": false, "kinetic_energy": "H 94%"}, {"frequency_cm-1": 1183, "symmetry": "E (⊥ c)", "relative_intensity": 15, "raman_active": true, "kinetic_energy": "P 37%, O 34%, H 29%", "motion": "stretches P–O"}, {"frequency_cm-1": 1186, "symmetry": "B2 (∥ c)", "relative_intensity": 0, "raman_active": true, "kinetic_energy": "P 38%, H 35%, O 27%", "motion": "stretches P–O"}, {"frequency_cm-1": 1277, "symmetry": "B2 (∥ c)", "relative_intensity": 2, "raman_active": true, "kinetic_energy": "H 88%", "motion": "bends HO₂ groups"}, {"frequency_cm-1": 1282, "symmetry": "E (⊥ c)", "relative_intensity": 0, "raman_active": true, "kinetic_energy": "H 94%", "motion": "bends HO₂ groups"}, {"frequency_cm-1": 1288, "symmetry": "A2", "relative_intensity": null, "raman_active": false, "kinetic_energy": "H 93%", "motion": "bends HO₂ groups"}, {"frequency_cm-1": 1376, "symmetry": "B1", "relative_intensity": null, "raman_active": true, "kinetic_energy": "H 97%", "motion": "bends HO₂ groups"}, {"frequency_cm-1": 1378, "symmetry": "A1", "relative_intensity": null, "raman_active": true, "kinetic_energy": "H 97%", "motion": "bends HO₂ groups"}, {"frequency_cm-1": 1392, "symmetry": "E (⊥ c)", "relative_intensity": 0, "raman_active": true, "kinetic_energy": "H 90%", "motion": "bends HO₂ groups"}, {"frequency_cm-1": 1418, "symmetry": "B2 (∥ c)", "relative_intensity": 0, "raman_active": true, "kinetic_energy": "H 87%", "motion": "bends NH₄ groups"}, {"frequency_cm-1": 1457, "symmetry": "B1", "relative_intensity": null, "raman_active": true, "kinetic_energy": "H 86%", "motion": "bends NH₄ groups"}, {"frequency_cm-1": 1499, "symmetry": "E (⊥ c)", "relative_intensity": 3, "raman_active": true, "kinetic_energy": "H 87%", "motion": "bends NH₄ groups"}, {"frequency_cm-1": 1535, "symmetry": "E (⊥ c)", "relative_intensity": 0, "raman_active": true, "kinetic_energy": "H 88%", "motion": "bends NH₄ groups"}, {"frequency_cm-1": 1694, "symmetry": "A1", "relative_intensity": null, "raman_active": true, "kinetic_energy": "H 100%", "motion": "bends NH₄ groups"}, {"frequency_cm-1": 1750, "symmetry": "A2", "relative_intensity": null, "raman_active": false, "kinetic_energy": "H 100%", "motion": "bends NH₄ groups"}, {"frequency_cm-1": 1767, "symmetry": "B2 (∥ c)", "relative_intensity": 0, "raman_active": true, "kinetic_energy": "H 100%", "motion": "bends NH₄ groups"}, {"frequency_cm-1": 1797, "symmetry": "B1", "relative_intensity": null, "raman_active": true, "kinetic_energy": "H 100%", "motion": "bends NH₄ groups"}, {"frequency_cm-1": 3247, "symmetry": "A2", "relative_intensity": null, "raman_active": false, "kinetic_energy": "H 100%", "motion": "stretches N–H symmetrically"}, {"frequency_cm-1": 3250, "symmetry": "A1", "relative_intensity": null, "raman_active": true, "kinetic_energy": "H 100%", "motion": "stretches N–H symmetrically"}, {"frequency_cm-1": 3281, "symmetry": "B1", "relative_intensity": null, "raman_active": true, "kinetic_energy": "H 91%", "motion": "stretches N–H antisymmetrically"}, {"frequency_cm-1": 3286, "symmetry": "B2 (∥ c)", "relative_intensity": 7, "raman_active": true, "kinetic_energy": "H 91%", "motion": "stretches N–H antisymmetrically"}, {"frequency_cm-1": 3290, "symmetry": "E (⊥ c)", "relative_intensity": 4, "raman_active": true, "kinetic_energy": "H 91%", "motion": "stretches N–H antisymmetrically"}, {"frequency_cm-1": 3294, "symmetry": "E (⊥ c)", "relative_intensity": 17, "raman_active": true, "kinetic_energy": "H 91%", "motion": "stretches N–H antisymmetrically"}]}}, "ground_state": {"method": "r²SCAN", "program": "dft", "energy_above_hull_meV_per_atom": 6, "magnetic_order": "none"}, "notes_on_the_results": {"notes": ["The mode at 711i cm⁻¹ would give the strongest line if its frequency were real. No line or strength counts as a value, since the structure is unstable.", "The Born charges, as means over directions and each element's atoms, are −0.70 for N, 0.70 for H, 3.29 for P and −1.70 for O. A line's dipole needn't follow from the mean Born charges, since their principal values run from 0.23 to 2.71 for H and from −2.64 to −0.89 for O.", "An imaginary frequency means that in r²SCAN the crystal would distort along that vibration. Moving the atoms along the vibration at 744i cm⁻¹ would lower the space group to Fdd2.", "A proton lies in a short hydrogen bond, which harmonic vibrations describe poorly.", "The remaining notes are on the crystal's structure and ground state.", "The crystal lies 6 meV per atom above another structure of this formula, one from the Materials Project in space group Fdd2, made of separate H₂PO₄ and NH₄ groups."]}, "run_times": {"this_property": ["r²SCAN DFPT Γ-point phonons, permittivity and Born charges with their ground state (24 atoms, 45 k-points, further k-points of its own for the field's response): 28 s on 16 vCPUs (AMD EPYC)."]}}